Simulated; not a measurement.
{"series": "Ions by the loss of NtBu from M(NtBu)H2, in the gas", "what_changes": "the central atom, M", "about": "These values are gathered from the members' own records, and the series may have further members that aren't given here. A pair of members is compared in the methods that have both. The methods disagree on it if two put it in opposite orders, each by more than any stated margin, and it's otherwise too close to tell if one is within that margin. Signs are counted likewise. A percentage is null where the mean size is within the margin. Agreement between methods doesn't show that they're right.", "quantities": [{"quantity": "the threshold at 0 K of dissociative attachment, with the electron on what is lost, in eV", "methods_and_checks": ["A threshold is the least energy that an electron has to bring for the parts at rest, with no barrier or resonance calculated, and a negative one means that the step gives out energy. Single points in PySCF, in a triple-zeta basis with diffuse functions (quadruple zeta for CCSD(T)), on ωB97X-D3(BJ) structures, with a shared spin–orbit shift and, unless the value is vertical, zero-point energy. A member may never have been made. Each ion has the lowest form that any start reached. Other isomers weren't searched for, and may lie lower. Thresholds of attachment aren't checked against measurements."], "members": [{"member": "e⁻ + Nb(NtBu)H2 → NbH2 + NtBu⁻", "note": "ωB97M-V is 0.42 eV from CCSD(T) for this value, so the main value is unsure.", "ωB97M-V": 5.25, "PBE0-D3(BJ)": 5.29, "r²SCAN-D4": 5.26, "B2GP-PLYP-D3(BJ)": 5.8, "CCSD(T)": 5.66}, {"member": "e⁻ + Ta(NtBu)H2 → TaH2 + NtBu⁻", "note": "The doublet of TaH2 lies too close to its quartet to be sure of its spin.", "ωB97M-V": 6.02, "PBE0-D3(BJ)": 6.03, "r²SCAN-D4": 5.99, "B2GP-PLYP-D3(BJ)": 6.52, "CCSD(T)": 6.27}, {"member": "e⁻ + Mo(NtBu)H2 → MoH2 + NtBu⁻", "ωB97M-V": 4.11, "PBE0-D3(BJ)": 4.07, "r²SCAN-D4": 4.02, "B2GP-PLYP-D3(BJ)": 4.55, "CCSD(T)": 4.43}], "agreement": {"margin": 0.05, "all methods": {"on_each_member's_sign": {"agree": 3, "disagree": 0}, "on_each_pair's_order": {"agree": 3, "disagree": 0}}, "PBE0-D3(BJ) against ωB97M-V": {"on_each_member's_sign": {"agree": 3, "disagree": 0}, "on_each_pair's_order": {"agree": 3, "disagree": 0}, "mean_difference": 0.00333, "mean_absolute_difference_as_percent_of_the_mean_size": 0.6, "mean_absolute_difference_in_changes_between_members_as_percent_of_their_mean_size": 4.2}, "r²SCAN-D4 against ωB97M-V": {"on_each_member's_sign": {"agree": 3, "disagree": 0}, "on_each_pair's_order": {"agree": 3, "disagree": 0}, "mean_difference": -0.0367, "mean_absolute_difference_as_percent_of_the_mean_size": 0.8, "mean_absolute_difference_in_changes_between_members_as_percent_of_their_mean_size": 5.2}, "B2GP-PLYP-D3(BJ) against ωB97M-V": {"on_each_member's_sign": {"agree": 3, "disagree": 0}, "on_each_pair's_order": {"agree": 3, "disagree": 0}, "mean_difference": 0.497, "mean_absolute_difference_as_percent_of_the_mean_size": 9.7, "mean_absolute_difference_in_changes_between_members_as_percent_of_their_mean_size": 5.8}, "CCSD(T) against ωB97M-V": {"on_each_member's_sign": {"agree": 3, "disagree": 0}, "on_each_pair's_order": {"agree": 3, "disagree": 0}, "mean_difference": 0.327, "mean_absolute_difference_as_percent_of_the_mean_size": 6.4, "mean_absolute_difference_in_changes_between_members_as_percent_of_their_mean_size": 8.4}}}, {"quantity": "the threshold at 0 K of dissociative ionisation, in eV", "methods_and_checks": ["A threshold is the least energy that an electron has to bring for the parts at rest, with no barrier or resonance calculated, and a negative one means that the step gives out energy. Single points in PySCF, in a triple-zeta basis with diffuse functions (quadruple zeta for CCSD(T)), on ωB97X-D3(BJ) structures, with a shared spin–orbit shift and, unless the value is vertical, zero-point energy. A member may never have been made. Each ion has the lowest form that any start reached. Other isomers weren't searched for, and may lie lower. The check that follows covers only the members that are marked as within it. On 16 measured thresholds of dissociative ionisation (of halomethanes, three hydrides and three carbonyls), ωB97M-V is off by a mean of 0.25 eV (2.1%), which passes the limit of 3% that was set beforehand, as do its trends."], "members": [{"member": "e⁻ + Nb(NtBu)H2 → NbH2⁺ (rearranged) + NtBu + 2 e⁻", "note": "NbH2⁺ has 1 new H–H contact at a bonding distance (0.78 Å). So this value isn't comparable with an intact ion's. ωB97M-V is 0.56 eV from CCSD(T) for this value, so the main value is unsure. CCSD(T) is unsure, since its triples move it by 0.81 eV for this value.", "ωB97M-V": 12.54, "PBE0-D3(BJ)": 12.55, "r²SCAN-D4": 12.73, "B2GP-PLYP-D3(BJ)": 13.07, "CCSD(T)": 13.1}, {"member": "e⁻ + Ta(NtBu)H2 → TaH2⁺ + NtBu + 2 e⁻", "ωB97M-V": 13.65, "PBE0-D3(BJ)": 13.69, "r²SCAN-D4": 13.76, "B2GP-PLYP-D3(BJ)": 14.06, "CCSD(T)": 13.95}, {"member": "e⁻ + Mo(NtBu)H2 → MoH2⁺ (rearranged) + NtBu + 2 e⁻", "note": "MoH2⁺ has 1 new H–H contact at a bonding distance (0.77 Å). So this value isn't comparable with an intact ion's. ωB97M-V is 0.39 eV from CCSD(T) for this value, so the main value is unsure. CCSD(T) is unsure, since its triples move it by 0.84 eV for this value.", "ωB97M-V": 11.38, "PBE0-D3(BJ)": 11.38, "r²SCAN-D4": 11.63, "B2GP-PLYP-D3(BJ)": 11.76, "CCSD(T)": 11.77}], "agreement": {"margin": 0.05, "all methods": {"on_each_member's_sign": {"agree": 3, "disagree": 0}, "on_each_pair's_order": {"agree": 3, "disagree": 0}}, "PBE0-D3(BJ) against ωB97M-V": {"on_each_member's_sign": {"agree": 3, "disagree": 0}, "on_each_pair's_order": {"agree": 3, "disagree": 0}, "mean_difference": 0.0167, "mean_absolute_difference_as_percent_of_the_mean_size": 0.1, "mean_absolute_difference_in_changes_between_members_as_percent_of_their_mean_size": 1.8}, "r²SCAN-D4 against ωB97M-V": {"on_each_member's_sign": {"agree": 3, "disagree": 0}, "on_each_pair's_order": {"agree": 3, "disagree": 0}, "mean_difference": 0.183, "mean_absolute_difference_as_percent_of_the_mean_size": 1.5, "mean_absolute_difference_in_changes_between_members_as_percent_of_their_mean_size": 6.2}, "B2GP-PLYP-D3(BJ) against ωB97M-V": {"on_each_member's_sign": {"agree": 3, "disagree": 0}, "on_each_pair's_order": {"agree": 3, "disagree": 0}, "mean_difference": 0.44, "mean_absolute_difference_as_percent_of_the_mean_size": 3.5, "mean_absolute_difference_in_changes_between_members_as_percent_of_their_mean_size": 6.6}, "CCSD(T) against ωB97M-V": {"on_each_member's_sign": {"agree": 3, "disagree": 0}, "on_each_pair's_order": {"agree": 3, "disagree": 0}, "mean_difference": 0.417, "mean_absolute_difference_as_percent_of_the_mean_size": 3.3, "mean_absolute_difference_in_changes_between_members_as_percent_of_their_mean_size": 11.5}}}, {"quantity": "the threshold at 0 K of dissociative attachment, with the electron on what remains, in eV", "methods_and_checks": ["A threshold is the least energy that an electron has to bring for the parts at rest, with no barrier or resonance calculated, and a negative one means that the step gives out energy. Single points in PySCF, in a triple-zeta basis with diffuse functions (quadruple zeta for CCSD(T)), on ωB97X-D3(BJ) structures, with a shared spin–orbit shift and, unless the value is vertical, zero-point energy. A member may never have been made. Each ion has the lowest form that any start reached. Other isomers weren't searched for, and may lie lower. Thresholds of attachment aren't checked against measurements."], "members": [{"member": "e⁻ + Nb(NtBu)H2 → NbH2⁻ + NtBu", "note": "ωB97M-V is 0.42 eV from CCSD(T) for this value, so the main value is unsure.", "ωB97M-V": 4.58, "PBE0-D3(BJ)": 4.44, "r²SCAN-D4": 4.43, "B2GP-PLYP-D3(BJ)": 5.18, "CCSD(T)": 5.0}, {"member": "e⁻ + Ta(NtBu)H2 → TaH2⁻ + NtBu", "note": "The methods disagree on the spin of TaH2⁻: the quintet is lower in PBE0-D3(BJ) and r²SCAN-D4, by up to 0.20 eV. The relaxed TaH2⁻ is taken as the triplet in every method. In the reference determinant of B2GP-PLYP-D3(BJ), TaH2⁻ is a mixture of spins (⟨S²⟩ is 2.36, against 2.00 for a pure triplet), which makes B2GP-PLYP-D3(BJ) less sure.", "ωB97M-V": 5.39, "PBE0-D3(BJ)": 5.44, "r²SCAN-D4": 5.51, "B2GP-PLYP-D3(BJ)": 5.94, "CCSD(T)": 5.54}, {"member": "e⁻ + Mo(NtBu)H2 → MoH2⁻ + NtBu", "note": "CCSD(T) is unsure, since its triples move it by 0.65 eV for this value.", "ωB97M-V": 3.37, "PBE0-D3(BJ)": 3.28, "r²SCAN-D4": 3.34, "B2GP-PLYP-D3(BJ)": 3.87, "CCSD(T)": 3.68}], "agreement": {"margin": 0.05, "all methods": {"on_each_member's_sign": {"agree": 3, "disagree": 0}, "on_each_pair's_order": {"agree": 3, "disagree": 0}}, "PBE0-D3(BJ) against ωB97M-V": {"on_each_member's_sign": {"agree": 3, "disagree": 0}, "on_each_pair's_order": {"agree": 3, "disagree": 0}, "mean_difference": -0.06, "mean_absolute_difference_as_percent_of_the_mean_size": 2.1, "mean_absolute_difference_in_changes_between_members_as_percent_of_their_mean_size": 9.4}, "r²SCAN-D4 against ωB97M-V": {"on_each_member's_sign": {"agree": 3, "disagree": 0}, "on_each_pair's_order": {"agree": 3, "disagree": 0}, "mean_difference": -0.02, "mean_absolute_difference_as_percent_of_the_mean_size": 2.2, "mean_absolute_difference_in_changes_between_members_as_percent_of_their_mean_size": 13.4}, "B2GP-PLYP-D3(BJ) against ωB97M-V": {"on_each_member's_sign": {"agree": 3, "disagree": 0}, "on_each_pair's_order": {"agree": 3, "disagree": 0}, "mean_difference": 0.55, "mean_absolute_difference_as_percent_of_the_mean_size": 12.4, "mean_absolute_difference_in_changes_between_members_as_percent_of_their_mean_size": 5.0}, "CCSD(T) against ωB97M-V": {"on_each_member's_sign": {"agree": 3, "disagree": 0}, "on_each_pair's_order": {"agree": 3, "disagree": 0}, "mean_difference": 0.293, "mean_absolute_difference_as_percent_of_the_mean_size": 6.6, "mean_absolute_difference_in_changes_between_members_as_percent_of_their_mean_size": 13.4}}}]}